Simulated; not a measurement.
{"formula": "SrIr2As2", "space_group": "I4/mmm", "property": "relaxed structure and formation energy", "method": {"name": "r²SCAN", "program": "dft", "known_error": "On compounds other than oxides and halides in our tests, it missed measured formation enthalpies by 0.06 eV per atom and volumes by 1.6% on average. Its competing phases and elements may have used any of our builds. Put on one zero, their energies agreed within 0.13 meV per atom in nine of ten, but about one magnetic run in fifty ended in another state."}, "notes": ["A learned potential took the relaxation's first steps, and DFT finished it. No distortion of lower symmetry was looked for, except any that an order of spins or orbitals brings, so the crystal may be unstable against one.", "The values with spin–orbit coupling rest on a further run, with no atom moved. All the others leave it out.", "The hull is built from a list of measured and predicted phases of these elements, in the same method. Most of those were relaxed by a learned potential and then loosely by DFT, which in a few left the potential's cell as it was.", "In our tests the cohesive energies of 22 transition metals missed by 0.4 eV per atom on average, and a compound carries its elements' errors in proportion.", "The states at the Fermi level are averaged over about 0.1 eV.", "A crystal with this formula and space group has been made, but this one began from another, predicted structure, and needn't have the same arrangement of atoms.", "The formation energy is relative to fcc Sr (ferromagnetic in r²SCAN, unlike the real metal; the moments lower that metal by about 8 meV per Sr atom), fcc Ir and black As (not its usual form)."], "structure": {"cell": {"a": 4.529, "c": 9.454}, "sites": [["Sr", "2a", 0, 0, 0], ["Ir", "4e", 0, 0, 0.3583], ["As", "4d", 0, 0.5, 0.25]], "relaxed_in": "r²SCAN", "before_relaxation": {"source": "a calculated one from the Alexandria database", "space_group": "I4/mmm", "cell": {"a": 4.562, "c": 9.542}, "sites": [["Sr", "2a", 0, 0, 0], ["Ir", "4e", 0, 0, 0.3583], ["As", "4d", 0, 0.5, 0.25]]}}, "values": {"formation_energy_eV_per_atom": -0.602, "energy_above_hull_meV_per_atom": 123, "cohesive_energy_eV_per_atom": 4.96, "band_gap_eV": 0.0, "states_at_fermi_level_per_eV_per_atom": 0.35, "unenhanced_sommerfeld_coefficient_mJ_per_K2_per_mol_of_atoms": 0.82, "density_g_per_cm3": 10.65, "volume_Å3_per_atom": 19.39, "magnetic_order": "none", "formation_energy_with_spin_orbit_eV_per_atom": -0.593, "band_gap_with_spin_orbit_eV": 0.0, "states_at_fermi_level_with_spin_orbit_per_eV_per_atom": 0.35, "dimensions_of_bonding": 3, "is_polar": false, "nearest_neighbours_Å": {"Ir–As": 2.49, "Sr–As": 3.27}, "neighbours": {"Sr": "8 As at 3.27 Å", "Ir": "4 As at 2.49 Å and 1 Ir at 2.68 Å [IrAs₄, all to one side, with angles of 80 and 131°]", "As": "4 Ir at 2.49 Å and 4 Sr at 3.27 Å"}, "shortest_distances_of_other_pairs_Å": {"Sr–Ir": 3.39}, "lowest_mixture_of_other_formulas": [{"formula": "SrIrAs", "space_group": "P2_13", "share_of_atoms": 0.6, "formation_energy_eV_per_atom": -0.902, "structure_is_by_analogy": true}, {"formula": "IrAs2", "space_group": "P2_1/c", "share_of_atoms": 0.3, "formation_energy_eV_per_atom": -0.555, "structure_is_from": "the Materials Project"}, {"formula": "Ir", "share_of_atoms": 0.1}], "energy_above_that_mixture_meV_per_atom": 105}, "notes_on_the_results": {"notes": ["Through its 8 As, Sr shares faces with 2 Ir, edges with 12 Sr and 8 Ir, and corners with 8 Ir. Through its 4 As, Ir shares a face with 1 Sr, edges with 4 Sr and 4 Ir, and corners with 4 Sr and 4 Ir (Ir–As–Ir 131°).", "The crystal lies 123 meV per atom above another structure of this formula, one built by analogy with a form of SrIr₂P₂, in space group P3_221. That structure has a formation energy of −0.725 eV per atom and 20.7 Å³ per atom, and is listed with 15 atoms in its primitive cell. On its own mesh of k-points, that structure's gap is 0.3 eV in r²SCAN (a full calculation, which looks between those k-points, may find it up to 1 eV narrower, or closed).", "No lower state came from starting with parallel spins."]}, "run_times": {"relaxation_and_ground_state": ["The learned potential PET-MAD, first guess at the structure, which DFT may not use (5 atoms): 11 s on 4 vCPUs (Intel Xeon).", "r²SCAN single point, 5 runs (5 atoms): from 9 s (400 k-points, light settings) to 17 s (972 k-points) on 4 vCPUs (Intel Xeon), summing to 61 s.", "r²SCAN relaxation (5 atoms, 400 k-points, 6 steps): 19 s on 4 vCPUs (Intel Xeon).", "r²SCAN single point with band energies (5 atoms, 432 k-points, bands at 199 k-points): 20 s on 4 vCPUs (Intel Xeon).", "r²SCAN single point with density of states (5 atoms, 243 k-points, 1,944-point k-mesh for the density of states): 25 s on 4 vCPUs (Intel Xeon).", "r²SCAN+SOC single point with density of states (5 atoms, 243 k-points, 1,944-point k-mesh for the density of states): 12 s on 16 vCPUs (Intel Xeon).", "Together these used 12 vCPU-minutes."]}}